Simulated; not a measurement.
{"formula": "RhAuAl2", "space_group": "P4/mmm", "property": "orbital make-up of the electronic states", "method": {"name": "r²SCAN, with Löwdin's projections of the states", "program": "our DFT code", "known_error": "In our tests on 61 crystals, our DFT code and VASP agreed within 0.05 eV on a centre and 1 point on a share nine times in ten, but another choice of orbitals often changes a share by 10 to 60% of itself, and typically moves a centre by 0.1 eV, or by 0.3 for an early metal's d and 0.7 for a metal's p."}, "notes": ["Our DFT code projects the states on free atoms' orbitals, made orthogonal by Löwdin's method, and our own script averages over energy, so counts and shares are approximate.", "A shell's centre is the mean energy of the middle 80% of its filled states, over all its element's atoms, and its marks are the means around their 10% and 90% points. Its count includes its share of the bonds, so a formally empty shell has one too.", "Energies are from the Fermi level, and states are counted down to −12 eV, or −17 for Al 3p. A shell may have gaps between its marks, so its centre is a mean and needn't be a level. Weight in a distant band can pull a mark far out, and the centre too.", "Densities of states are of both spins, and are converged to about 5%, except beside narrow peaks and in dips. Those at the Fermi level are averaged over about 0.1 eV, so beside a steep edge they take in its tail.", "The rest of the states lies in shells that aren't named, such as most elements' outer s, or in no orbital, as between the atoms. Most metals' empty p shells aren't projected on, so their neighbours' counts and shares take in part of that weight.", "These states are calculated without spin–orbit coupling, which would split Au 5d."], "structure": {"cell": {"a": 3.011, "c": 6.45}, "sites": [["Rh", "1a", 0, 0, 0], ["Au", "1b", 0, 0, 0.5], ["Al", "2h", 0.5, 0.5, 0.228]], "relaxed_in": "r²SCAN", "starting_structure": "a calculated one from the Alexandria database"}, "values": {"filled_shells": {"Rh 4d": {"electrons_per_atom": 8.6, "centre_eV": -3.38, "lower_mark_eV": -5.7, "upper_mark_eV": -1.5}, "Au 5d": {"electrons_per_atom": 9.6, "centre_eV": -5.94, "lower_mark_eV": -7.7, "upper_mark_eV": -3.9}, "Al 3p": {"electrons_per_atom": 2.2, "centre_eV": -4.9, "lower_mark_eV": -8.8, "upper_mark_eV": -1.1}}, "states_at_the_fermi_level_per_eV_per_atom": 0.35, "mean_states_per_eV_per_atom_in_ranges_from_the_fermi_level": {"−1.5 to 0 eV": 0.3, "−0.3 to 0 eV": 0.35, "0 to 0.3 eV": 0.37, "0 to 1.5 eV": 0.26}, "shares_at_the_fermi_level_percent": {"Rh 4d": 43, "Al 3p": 34, "Au 5d": 6, "the rest": 18}, "states_at_the_fermi_level_per_eV_per_atom_of_its_element": {"Rh 4d": 0.59, "Au 5d": 0.079, "Al 3p": 0.23}}, "ground_state": {"method": "r²SCAN", "program": "our DFT code", "energy_above_hull_meV_per_atom": 76, "magnetic_order": "none"}, "notes_on_the_results": {"notes": ["Within 1.5 eV of the Fermi level the density of states, per eV and atom and averaged over about 0.1 eV, is highest (0.37) at +0.15 eV. Within 1.5 eV of the Fermi level it is lowest (0.19) at +1.45 eV."]}, "run_times": {"this_property": ["Our DFT code, r²SCAN single point with density of states (4 atoms, 864 k-points, 4,840-point k-mesh for the density of states): 18 s on 4 vCPUs (AMD EPYC)."]}}